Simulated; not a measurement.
{"formula": "ZrVFe4", "space_group": "F-43m", "property": "orbital make-up of the electronic states", "method": {"name": "r²SCAN, with Löwdin's projections of the states", "program": "our DFT code", "known_error": "In our tests on 61 crystals, our DFT code and VASP agreed within 0.05 eV on a centre and 1 point on a share nine times in ten, but another choice of orbitals often changes a share by 10 to 60% of itself, and typically moves a centre by 0.1 eV, or by 0.3 for an early metal's d and 0.7 for a metal's p."}, "notes": ["Our DFT code projects the states on free atoms' orbitals, made orthogonal by Löwdin's method, and our own script averages over energy, so counts and shares are approximate.", "A shell's centre is the mean energy of the middle 80% of its filled states, over all its element's atoms, and its marks are the means around their 10% and 90% points. Its count includes its share of the bonds, so a formally empty shell has one too.", "Energies are from the Fermi level, and states are counted down to −12 eV, or −17 for Zr 4d and V 3d. A shell may have gaps between its marks, so its centre is a mean and needn't be a level. Weight in a distant band can pull a mark far out, and the centre too.", "Densities of states are of both spins, and are converged to about 5%, except beside narrow peaks and in dips. Those at the Fermi level are averaged over about 0.1 eV, so beside a steep edge they take in its tail.", "The rest of the states lies in shells that aren't named, such as most elements' outer s, or in no orbital, as between the atoms. Most metals' empty p shells aren't projected on, so their neighbours' counts and shares take in part of that weight.", "The remaining notes are on the crystal's structure and ground state.", "r²SCAN puts the magnetic metals Cr, Fe and Co too low in energy beside many of their compounds, so one that has been made can seem unstable, most of all where that element is among its competing phases.", "r²SCAN can give a metal moments that are too large, or that the real one lacks, and can choose the wrong order."], "values": {"filled_shells": {"Zr 4d": {"electrons_per_atom": 3.3, "centre_eV": -2.6, "lower_mark_eV": -4.7, "upper_mark_eV": -0.7}, "V 3d": {"electrons_per_atom": 3.8, "centre_eV": -2.13, "lower_mark_eV": -3.9, "upper_mark_eV": -0.5}, "Fe 3d": {"electrons_per_atom": 6.8, "centre_eV": -2.68, "lower_mark_eV": -4.4, "upper_mark_eV": -1.0}}, "states_at_the_fermi_level_per_eV_per_atom": 1.04, "mean_states_per_eV_per_atom_in_ranges_from_the_fermi_level": {"−1.5 to 0 eV": 0.95, "−0.3 to 0 eV": 0.84, "0 to 0.3 eV": 1.1, "0 to 1.5 eV": 1.25}, "shares_at_the_fermi_level_percent": {"Fe 3d": 46, "V 3d": 24, "Zr 4d": 15, "the rest": 16}, "states_at_the_fermi_level_per_eV_per_atom_of_its_element": {"Zr 4d": 0.91, "V 3d": 1.51, "Fe 3d": 0.71}}, "structure": {"cell": {"a": 6.927}, "sites": [["Zr", "4a", 0, 0, 0], ["V", "4c", 0.25, 0.25, 0.25], ["Fe", "16e", 0.6243, 0.6243, 0.6243]], "relaxed_in": "r²SCAN", "starting_structure": "a calculated one from the Alexandria database"}, "ground_state": {"method": "r²SCAN", "program": "our DFT code", "energy_above_hull_meV_per_atom": 86, "magnetic_order": "ferrimagnetic"}, "notes_on_the_results": {"notes": ["Within 1.5 eV of the Fermi level the density of states, per eV and atom and averaged over about 0.1 eV, is highest (2.25) at +1.25 eV. Within 1.5 eV of the Fermi level it is lowest (0.35) at −0.65 eV."]}, "run_times": {"this_property": ["Our DFT code, r²SCAN single point with density of states (6 atoms, 9×9×9 k-mesh, 17×17×17 k-mesh for the density of states, spin-polarised): 1.9 min on 4 vCPUs (Intel Xeon)."]}}